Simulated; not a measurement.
{"formula": "RbPaSe2S", "space_group": "P4/mmm", "property": "orbital make-up of the electronic states", "method": {"name": "r²SCAN+rVV10, with Löwdin's projections of the states", "program": "our DFT code", "known_error": "In our tests on 61 crystals, our DFT code and VASP agreed within 0.05 eV on a centre and 1 point on a share nine times in ten, but another choice of orbitals often changes a share by 10 to 60% of itself, and typically moves a centre by 0.1 eV, or by 0.3 for an early metal's d and 0.7 for a metal's p."}, "notes": ["Our DFT code projects the states on free atoms' orbitals, made orthogonal by Löwdin's method, and our own script averages over energy, so counts and shares are approximate.", "A shell's centre is the mean energy of the middle 80% of its filled states, over all its element's atoms, and its marks are the means around their 10% and 90% points. Its count includes its share of the bonds, so a formally empty shell has one too.", "Energies are from the valence-band top, and states are counted down to −12 eV, or −17 for Rb 4p, Pa 6d, Se 4p and S 3p. A shell may have gaps between its marks, so its centre is a mean and needn't be a level. Weight in a distant band can pull a mark far out, and the centre too.", "In reality the 5f states of Pa are much changed by spin–orbit coupling and by correlation, which are left out, so their figures are only a rough guide.", "The shares of the highest filled and the lowest empty state are means over any states that are degenerate with them. Those within 0.3 eV can differ, since a flatter band nearby can outweigh that state.", "The rest of the states lies in shells that aren't named, such as most elements' outer s, or in no orbital, as between the atoms. Most metals' empty p shells aren't projected on, so their neighbours' counts and shares take in part of that weight.", "The d shell of Pa is wide enough to take in part of the neighbours' states, so its weight in the filled states can be too high.", "These states are calculated without spin–orbit coupling, which would split Rb 4p and Se 4p.", "The remaining notes are on the crystal's structure and ground state.", "Few compounds of Pa have been made, so a missing competing phase is likelier than usual.", "With spin–orbit coupling a gap in r²SCAN+rVV10 is usually too narrow, so it needn't be nearer the real one than the gap without."], "caution": "The crystal's structure or ground state is in some doubt; see the notes after the results.", "values": {"filled_shells": {"Rb 4p": {"electrons_per_atom": 6.0, "centre_eV": -10.65, "lower_mark_eV": -10.7, "upper_mark_eV": -10.6}, "Pa 6d": {"electrons_per_atom": 2.8, "centre_eV": null, "lower_mark_eV": null, "upper_mark_eV": -2.1}, "Pa 5f": {"electrons_per_atom": 1.7, "centre_eV": -1.71, "lower_mark_eV": -3.1, "upper_mark_eV": -1.0}, "Se 4p": {"electrons_per_atom": 4.5, "centre_eV": -2.03, "lower_mark_eV": -3.5, "upper_mark_eV": -0.9}, "S 3p": {"electrons_per_atom": 4.4, "centre_eV": -2.43, "lower_mark_eV": -3.8, "upper_mark_eV": -1.0}}, "shares_within_0.3_eV_of_the_valence_band_top_percent": {"Se 4p": 79, "S 3p": 15, "Pa 5f": 5, "the rest": 1}, "shares_within_0.3_eV_of_the_conduction_band_bottom_percent": {"Pa 5f": 93, "Pa 6d": 4, "Se 4p": 1, "the rest": 2}, "shares_of_the_highest_filled_state_percent": {"Se 4p": 100}, "shares_of_the_lowest_empty_state_percent": {"Pa 5f": 92, "the rest": 8}}, "structure": {"cell": {"a": 5.486, "c": 5.21}, "sites": [["Rb", "1a", 0, 0, 0], ["Pa", "1d", 0.5, 0.5, 0.5], ["Se", "2e", 0, 0.5, 0.5], ["S", "1c", 0.5, 0.5, 0]], "relaxed_in": "r²SCAN+rVV10", "starting_structure": "a calculated one from the Alexandria database"}, "ground_state": {"method": "r²SCAN+rVV10", "program": "our DFT code", "energy_above_hull_meV_per_atom": 8, "magnetic_order": "none"}, "notes_on_the_results": {"notes": ["Part of Pa 6d lies far down, among the s bands, which pull its lower mark down to −12.3 eV, and can pull its centre too, which comes out at −4.43 eV, so neither is given as a value.", "The highest energy at which Rb 4p holds most of the states is −10.57 eV, and the next band begins 6.15 eV above that.", "The remaining notes are on the crystal's structure and ground state.", "At its size, the gap in r²SCAN+rVV10 is typically 20 to 40% too narrow, by our tests, and can be under half the real one."]}, "run_times": {"this_property": ["Our DFT code, r²SCAN+rVV10 single point with density of states (5 atoms, 5×5×5 k-mesh, 1,100-point k-mesh for the density of states): 10 s on 16 vCPUs (Intel Xeon)."]}}